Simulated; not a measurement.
{"formula": "Cu2(AsO4)Cl", "space_group": "P2_1/m", "property": "magnetic ground state among collinear orders", "method": {"name": "r²SCAN+U (U = 3 eV on Cu)", "program": "dft", "known_error": "It can choose the wrong order, or give one to a crystal that really has none, and on three antiferromagnets of divalent Cu in our tests, r²SCAN with a U made the strongest coupling 1.3 to 1.9 times the measured one. Its competing phases and elements may have used one too. Put on one zero, their energies agreed within 0.13 meV per atom in nine of ten, but about one magnetic run in fifty ended in another state."}, "notes": ["The moments are spins alone, and a site's is that within a sphere whose radius is about 0.4 of its atom's shortest bond.", "A label such as Cu1 counts that element's sites, in the structure's order.", "In our tests on ten oxides and oxychlorides of divalent Cu, the gap in r²SCAN with a U missed measured ones by 0.4 eV on average, and was from 1.0 too narrow to 0.4 too wide."], "caution": "Some of these results are doubtful; see the notes after them.", "values": {"magnetic_order": "antiferromagnetic", "kind_of_order_is_decided_in_this_method": true, "net_moment_μB_per_formula_unit": 0.0, "site_moments_μB": {"Cu1": [0.69, -0.69], "Cu2": [0.72, -0.72], "O1": [0.04, -0.04], "O2": [0.06, -0.06], "Cl": [0.09, -0.09]}, "list_of_orders": [{"order": "the ground state's order (spins opposed in all of the Cu1–Cu2 pairs at 2.98 Å, all at 4.02 Å, none of the Cu2–Cu2 pairs at 4.78 Å, all at 4.82 Å and none at 5.21 Å)", "energy_meV_per_magnetic_atom": -8.7}, {"order": "spins opposed in all of the Cu1–Cu2 pairs at 2.98 Å, none at 4.02 Å, all of the Cu2–Cu2 pairs at 4.78 Å, none at 4.82 Å and all at 5.21 Å", "energy_meV_per_magnetic_atom": -7.4}, {"order": "spins opposed in none of the Cu1–Cu2 pairs at 2.98 Å, all at 4.02 Å, all of the Cu2–Cu2 pairs at 4.78 Å, none at 4.82 Å and all at 5.21 Å", "energy_meV_per_magnetic_atom": -6.1}, {"order": "parallel spins", "energy_meV_per_magnetic_atom": 0}]}, "structure": {"cell": {"a": 5.211, "b": 6.719, "c": 6.409, "beta": 93.22}, "sites": [["Cu", "2a", 0, 0, 0], ["Cu", "2e", 0.3827, 0.25, 0.2427], ["As", "2e", 0.5327, 0.25, 0.7576], ["O", "2e", 0.3055, 0.25, 0.9408], ["O", "2e", 0.36, 0.25, 0.5341], ["O", "4f", 0.2721, 0.5468, 0.213], ["Cl", "2e", 0.848, 0.25, 0.2304]], "relaxed_in": "r²SCAN+U (U = 3 eV on Cu)", "starting_structure": "a calculated one from the Materials Project"}, "ground_state": {"method": "r²SCAN+U", "program": "dft", "energy_above_hull_meV_per_atom": 32}, "notes_on_the_results": {"notes": ["By their coarse meshes of k-points, the list's energies can be several meV off.", "Spins are opposed in all of the Cu1–Cu2 pairs at 2.98 Å and in none of the Cu1–Cu1 pairs at 3.36 Å. The spins form alternating (001) layers, 1.6 to 3.3 Å apart. The pairs that Cl bridges at over 140° are Cu–Cl–Cu at 5.21 Å (177°), all parallel.", "This is the lowest state found from 20 collinear starts. The list's distances and energies, per Cu, are from rougher runs with fewer k-points, on the structure relaxed from parallel spins. With the full k-points, and relaxed only where that promised a gain, this state lies 8.7 meV per Cu below parallel spins. Relaxing this order promised next to no gain, so its structure is the one to which the parallel start relaxed. The list leaves out further states, from −5.1 up.", "The electrons with a U may settle in several states, and this is the lowest that a search found in this cell."]}}